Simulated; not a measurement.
{"formula": "Li4DyTm3S8", "space_group": "R-3m", "property": "effective masses", "method": {"name": "r²SCAN without spin–orbit coupling or phonons, as the bare bands' conductivity masses, averaged over each edge's carriers at 300 K", "program": "Our DFT code and BoltzTraP2 26.3.1", "known_error": "We have no test with 4f electrons in the core, and in our tests against HSE06 with spin–orbit coupling, r²SCAN's mean masses were 8% off for the electrons of 12 semiconductors and 13% off for the holes of nine, which were mostly too light."}, "notes": ["A carrier's mass is the harmonic mean over directions.", "The distance to the next band is the least at one k-point, among the states within 0.1 eV of the edge.", "Real 4f levels, which are left out, can lie within the gap, and then take the place of a band edge.", "The calculated cell is nearly 4 copies of a smaller one. That folds the bands, so the next band can be the same one, brought from another wavevector.", "The remaining notes are on the crystal's structure and ground state.", "Dy and Tm are calculated as trivalent, with their 4f electrons held in the core, so those moments and levels are left out. Their PAW files are pslibrary's, regenerated with an added f projector that was set by agreement with VASP.", "Tm's empty 4f level may really lie below the conduction band, and narrow the gap.", "The gap in r²SCAN is usually too narrow, unless a real 4f level lies inside it."], "values": {"electron_mass_mₑ": 0.5, "electron_masses_by_direction_mₑ": {"in the ab plane": 0.47, "along c": 0.6}, "electron_density_of_states_mass_mₑ": 1.0, "effective_density_of_conduction_states_at_300_K_per_cm3": 2.7e+19, "distance_to_the_next_conduction_band_eV": 0.0, "hole_mass_mₑ": 0.95, "hole_masses_by_direction_mₑ": {"in the ab plane": 2.1, "along c": 0.46}, "hole_density_of_states_mass_mₑ": 2.8, "effective_density_of_valence_states_at_300_K_per_cm3": 1.2e+20, "distance_to_the_next_valence_band_eV": 0.03}, "structure": {"cell": {"a": 7.72, "c": 18.462}, "sites": [["Li", "3a", 0, 0, 0], ["Li", "9e", 0.5, 0, 0], ["Dy", "3b", 0, 0, 0.5], ["Tm", "9d", 0.5, 0, 0.5], ["S", "6c", 0, 0, 0.2488], ["S", "18h", 0.1651, 0.8349, 0.0841]], "relaxed_in": "r²SCAN", "starting_structure": "a calculated one from the Alexandria database"}, "ground_state": {"method": "r²SCAN", "program": "our DFT code", "energy_above_hull_meV_per_atom": 1, "magnetic_order_without_4f_moments": "none"}, "notes_on_the_results": {"notes": ["Two bands meet at the conduction bottom, to within 5 meV."]}, "run_times": {"this_property": ["Our DFT code, r²SCAN single point with band energies, 2 runs (16 atoms, 3×3×3 k-mesh): 8 s (bands at 1 k-point) and 16 s (bands at 31 k-points) on 4 vCPUs (Intel Xeon).", "Our DFT code, r²SCAN single point with band energies, 4 runs (16 atoms, 3×3×3 k-mesh): from 9 s (bands at 135 k-points) to 28 s (bands at 320 k-points) on 16 vCPUs (Intel Xeon), summing to 77 s.", "BoltzTraP2, band interpolation and Boltzmann transport (16 atoms, 6 bands, 253 irreducible k-points): 6 s on 4 vCPUs (AMD EPYC).", "Together these used 23 vCPU-minutes."]}}